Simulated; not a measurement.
{"material": "amorphous SiO₂/largely crystalline HfO₂ with an oxide layer of 75% Sc and 25% Zr", "family": "dipole layers between amorphous silica and largely crystalline hafnia", "design": {"dopant": "Sc", "codopant": "Zr", "share": 25}, "added_cations_1e14_per_cm2": {"Sc": 5.44, "Zr": 1.81}, "method": "Learned potentials made this structure. NEP89 quenched the two films, and PET-MAD relaxed them, and then, with every mass set to 25 u, melted the middle of the stack at 5000 K, held it at 3200 K for 4.5 ps, cooled it to 1400 K in 9 ps and then to 100 K, and relaxed it. r²SCAN at 500 eV (PAW, Γ point, dipole correction) then relaxed it for up to 12 steps, towards 0.12 eV/Å. Atoms tagged 0 stayed where the potentials put them, and those tagged 2 moved as one body. The undoped stacks' and crystalline oxides' values were calculated beforehand in the DFT code, with the same PAW files. A threshold shift is the vacuum step of a blank, which is the same stack with a layer of HfO₂, less this stack's.", "check_against_measurements": "This method missed its check: for six elements, differences between mean shifts were 0.32 V off, where 0.25 was allowed and predicting no change gives 0.44. That supports a large change's direction, and not its size. The other quantities are unchecked. Measured with Sc alone, in other stacks: −0.05 V for a whole film of its oxide, with fixed charge taken out (Adachi et al., ECS Transactions 11(4), 157, 2007). No measured shift was compared for Zr.", "limits": "There is no silicon channel, gate metal or fixed charge, and the layer was put at the interface by hand. The potentials have no explicit long-range electrostatics. PET-MAD's energies favour large dipoles more than r²SCAN's do, so it probably exaggerates differences between layers. The slab's free faces can set its gap. The melt's height is fixed by an assumed volume for each oxide, which the added thickness mostly repeats.", "note": "This is one small glass. Its step scatters from glass to glass by 0.6 to 1.2 V, depending on the layer, so only the mean of many is a prediction. A state's shares are as the DFT code divides it among the atoms, and another division would give other shares.", "zero_of_the_shifts": "The blank only adds HfO₂ to HfO₂, which should shift nothing, yet its vacuum step lies 0.26 ± 0.05 V from that of the stack with no layer, for an unknown cause. So the zero of these shifts is unsure by about that much, and those from the blank were mostly more negative than the measured ones. This layer's mean shift is negative from the blank and positive from the stack with no layer, so the calculation doesn't show which way it moves a threshold.", "threshold_shift_of_all_cells_V": {"mean": -0.124, "standard_error": 0.065, "cells": 127, "mean_from_the_stack_with_no_layer": 0.14}, "r2SCAN": {"vacuum_step_hafnia_less_silica_eV": -2.144, "slab_gap_eV": 4.023, "highest_filled_state_shares": {"O": 0.95, "Si": 0.04, "Hf": 0.0, "Sc": 0.0, "Zr": 0.01}, "lowest_empty_state_shares": {"O": 0.4, "Si": 0.0, "Hf": 0.59, "Sc": 0.01, "Zr": 0.0}, "threshold_shift_V": 1.26, "largest_force_left_eV_per_angstrom": 0.13, "dopants": {"Sc": {"effective_coordination_number": 5.18, "oxygen_bond_angstrom": 2.101, "share_of_its_oxygens_on_Si": 0.27, "share_of_its_oxygens_on_Hf": 0.64}, "Zr": {"effective_coordination_number": 5.45, "oxygen_bond_angstrom": 2.103, "share_of_its_oxygens_on_Si": 0.42, "share_of_its_oxygens_on_Hf": 0.33}}, "Si_O_Si_bridges": 43, "oxygens_on_one_Si": 10, "O_O_bonds": 0}, "structure_from_the_learned_potentials": {"cell_angstrom": [10.5, 10.5, 29.0], "elements": "O Si O O O O Si O O O Si O O Si O O Si Si Si O O Si O O O Si Si O Si O O O Si O O Si Si O O Si O Si O Si O O O O Si Si O O Si O O Si O O Si O O O O O O O Si O O O Si O O O Hf O O O O O Hf O O Hf O O Hf O O O Hf O O O Hf O O O Hf O Hf O O O O O O O O O O O Hf O O Hf Hf Hf O O Hf O O Hf Hf Hf Hf Hf Hf Hf O O O Hf Hf Hf O O O O O O Hf O O O O O O Sc Zr O O Zr O O Sc Sc Sc Sc O O O Sc O", "tags": "010010001011001101110100101100110100100110001000000100100001011101101111112212221112112212212112212111222112122222112122222121222111111121111212111111111111111111111", "positions_angstrom": [[7.891, 5.193, 6.477], [9.357, 1.808, 10.58], [6.822, 0.282, 8.206], [1.609, 0.13, 8.157], [1.792, 1.973, 10.389], [0.536, 1.276, 6.035], [8.693, 3.921, 7.141], [8.406, 7.182, 8.178], [3.969, 8.298, 12.103], [0.491, 7.145, 8.07], [8.9, 4.656, 10.25], [7.838, 1.772, 10.008], [2.058, 3.404, 5.527], [9.74, 7.282, 9.116], [9.701, 6.069, 10.242], [7.105, 8.926, 10.063], [4.563, 2.6, 8.415], [2.716, 7.292, 11.891], [3.836, 4.562, 13.023], [7.394, 4.844, 10.787], [5.439, 8.671, 7.91], [10.018, 10.496, 15.024], [3.94, 5.146, 5.388], [1.858, 6.798, 5.797], [1.336, 8.027, 12.255], [4.308, 0.776, 6.086], [6.011, 5.59, 11.114], [8.587, 9.846, 14.671], [6.03, 9.64, 9.06], [7.02, 7.79, 6.004], [6.105, 9.614, 12.449], [3.562, 0.29, 12.466], [7.302, 1.797, 8.472], [10.01, 8.618, 9.999], [4.41, 7.724, 5.642], [0.564, 7.515, 6.474], [7.07, 8.486, 11.628], [9.622, 7.086, 5.846], [4.414, 2.258, 5.338], [2.831, 3.214, 10.592], [9.708, 0.692, 11.676], [1.221, 1.483, 8.959], [6.127, 2.892, 8.513], [3.434, 6.524, 6.124], [3.026, 5.994, 12.878], [3.928, 3.719, 7.461], [5.436, 10.142, 5.729], [4.317, 1.161, 7.678], [8.194, 6.815, 6.597], [3.628, 3.622, 5.872], [8.135, 2.38, 7.188], [1.664, 6.265, 17.804], [0.884, 2.815, 6.456], [3.536, 6.479, 7.734], [10.139, 1.396, 9.211], [1.424, 10.497, 6.535], [8.848, 4.271, 8.701], [2.868, 0.084, 5.799], [5.616, 8.594, 6.293], [9.606, 3.39, 11.016], [0.703, 9.109, 6.216], [6.384, 7.038, 11.726], [2.93, 3.495, 12.168], [4.848, 10.042, 10.147], [10.112, 3.799, 6.367], [4.162, 2.565, 9.957], [3.485, 5.936, 9.302], [1.507, 2.741, 7.972], [5.038, 5.73, 9.808], [8.503, 8.455, 12.327], [4.54, 9.774, 11.746], [2.766, 7.009, 10.279], [1.565, 9.125, 18.43], [6.596, 8.687, 19.736], [10.088, 0.676, 22.133], [8.34, 10.06, 21.846], [10.12, 1.05, 20.045], [6.588, 9.738, 23.658], [8.339, 7.336, 21.654], [8.336, 2.086, 21.646], [10.297, 4.986, 18.026], [8.401, 4.179, 18.156], [6.463, 3.503, 19.505], [4.837, 8.59, 23.235], [10.058, 6.104, 20.006], [6.949, 1.712, 15.359], [1.337, 8.592, 23.238], [1.336, 4.813, 21.848], [1.176, 1.15, 17.936], [4.837, 10.06, 21.843], [8.337, 3.337, 23.232], [7.544, 6.736, 17.615], [8.338, 4.811, 21.846], [2.776, 1.622, 15.936], [8.348, 7.547, 19.428], [3.088, 2.045, 23.602], [3.092, 7.296, 23.611], [8.346, 9.301, 18.175], [6.587, 5.925, 22.137], [3.092, 0.98, 19.813], [10.13, 10.22, 18.53], [2.659, 9.356, 15.959], [4.835, 4.812, 21.847], [6.584, 7.297, 23.606], [6.586, 2.045, 23.6], [3.044, 6.479, 19.984], [10.123, 4.012, 16.283], [4.834, 7.337, 21.651], [10.331, 9.711, 16.474], [4.835, 2.086, 21.646], [10.084, 2.044, 23.605], [1.337, 10.061, 21.845], [3.087, 0.676, 22.131], [1.334, 7.339, 21.656], [10.053, 7.378, 15.335], [8.36, 2.578, 19.564], [8.339, 8.589, 23.237], [3.164, 4.984, 18.461], [3.086, 9.738, 23.658], [1.334, 2.088, 21.648], [4.836, 3.337, 23.232], [10.089, 9.736, 23.662], [10.085, 7.294, 23.614], [1.062, 7.485, 19.537], [10.087, 5.927, 22.14], [1.429, 2.385, 19.603], [1.336, 3.339, 23.234], [6.589, 0.674, 22.13], [3.086, 5.927, 22.139], [6.358, 10.059, 18.226], [10.037, 8.792, 20.004], [3.147, 3.596, 19.941], [6.524, 0.963, 19.88], [6.492, 4.992, 17.978], [4.981, 7.485, 19.575], [4.824, 2.277, 19.458], [6.586, 4.485, 23.66], [6.618, 6.179, 19.983], [8.549, 1.464, 17.925], [10.232, 3.533, 19.6], [4.766, 6.189, 18.034], [10.086, 4.484, 23.662], [3.011, 10.452, 17.586], [3.085, 4.485, 23.662], [5.263, 4.746, 12.27], [10.001, 7.263, 17.917], [4.11, 3.886, 14.481], [4.764, 0.717, 14.773], [4.443, 9.137, 18.466], [6.593, 10.388, 14.654], [10.25, 9.232, 11.888], [1.579, 3.745, 17.918], [6.594, 3.96, 16.273], [5.012, 2.527, 15.757], [9.961, 1.581, 15.419], [0.702, 10.236, 13.948], [8.357, 2.806, 16.322], [1.014, 7.923, 16.375], [1.031, 2.499, 16.337], [2.844, 0.184, 14.336], [6.553, 9.331, 16.331], [4.498, 3.598, 17.721], [4.911, 1.07, 17.692], [8.546, 8.19, 16.316], [2.63, 4.583, 9.718]]}, "structure_after_r2SCAN": {"cell_angstrom": [10.5, 10.5, 29.0], "elements": "O Si O O O O Si O O O Si O O Si O O Si Si Si O O Si O O O Si Si O Si O O O Si O O Si Si O O Si O Si O Si O O O O Si Si O O Si O O Si O O Si O O O O O O O Si O O O Si O O O Hf O O O O O Hf O O Hf O O Hf O O O Hf O O O Hf O O O Hf O Hf O O O O O O O O O O O Hf O O Hf Hf Hf O O Hf O O Hf Hf Hf Hf Hf Hf Hf O O O Hf Hf Hf O O O O O O Hf O O O O O O Sc Zr O O Zr O O Sc Sc Sc Sc O O O Sc O", "tags": "010010001011001101110100101100110100100110001000000100100001011101101111112212221112112212212112212111222112122222112122222121222111111121111212111111111111111111111", "positions_angstrom": [[7.891, 5.193, 6.477], [9.336, 1.852, 10.523], [6.822, 0.282, 8.206], [1.609, 0.13, 8.157], [1.746, 2.047, 10.385], [0.536, 1.276, 6.035], [8.693, 3.921, 7.141], [8.406, 7.182, 8.178], [3.984, 8.484, 11.856], [0.491, 7.145, 8.07], [8.85, 4.685, 10.242], [7.805, 1.808, 10.009], [2.058, 3.404, 5.527], [9.74, 7.282, 9.116], [9.713, 6.046, 10.231], [7.027, 8.895, 10.099], [4.563, 2.6, 8.415], [2.65, 7.622, 11.588], [3.598, 4.912, 12.825], [7.338, 4.931, 10.795], [5.439, 8.671, 7.91], [10.206, 11.671, 14.336], [3.94, 5.146, 5.388], [1.858, 6.798, 5.797], [1.402, 8.444, 12.096], [4.308, 0.776, 6.086], [5.963, 5.699, 11.145], [8.747, 11.028, 14.032], [6.03, 9.64, 9.06], [7.02, 7.79, 6.004], [6.023, 9.86, 12.313], [3.573, 0.576, 12.07], [7.302, 1.797, 8.472], [9.875, 8.559, 10.121], [4.41, 7.724, 5.642], [0.564, 7.515, 6.474], [6.951, 8.582, 11.69], [9.622, 7.086, 5.846], [4.414, 2.258, 5.338], [2.774, 3.294, 10.561], [9.632, 0.716, 11.585], [1.221, 1.483, 8.959], [6.127, 2.892, 8.513], [3.434, 6.524, 6.124], [2.804, 6.244, 12.44], [3.928, 3.719, 7.461], [5.436, 10.142, 5.729], [4.317, 1.161, 7.678], [8.194, 6.815, 6.597], [3.628, 3.622, 5.872], [8.135, 2.38, 7.188], [1.821, 7.497, 16.997], [0.884, 2.815, 6.456], [3.536, 6.479, 7.734], [10.126, 1.449, 9.164], [1.424, 10.497, 6.535], [8.848, 4.271, 8.701], [2.868, 0.084, 5.799], [5.616, 8.594, 6.293], [9.533, 3.416, 11.034], [0.703, 9.109, 6.216], [6.312, 7.111, 11.842], [2.825, 3.6, 12.17], [4.823, 10.2, 9.969], [10.112, 3.799, 6.367], [4.124, 2.668, 9.953], [3.437, 6.041, 9.285], [1.507, 2.741, 7.972], [4.966, 5.873, 9.871], [8.281, 8.626, 12.545], [4.522, 9.964, 11.54], [2.663, 7.258, 10.017], [1.68, 10.376, 17.75], [6.776, 9.887, 18.938], [10.219, 1.936, 21.319], [8.472, 11.32, 21.032], [10.234, 2.308, 19.268], [6.72, 10.998, 22.844], [8.47, 8.596, 20.84], [8.467, 3.347, 20.833], [10.46, 6.185, 17.151], [8.564, 5.352, 17.281], [6.659, 4.722, 18.728], [4.969, 9.851, 22.421], [10.177, 7.344, 19.159], [7.141, 2.734, 14.776], [1.468, 9.852, 22.425], [1.468, 6.074, 21.035], [1.239, 2.414, 17.17], [4.968, 11.321, 21.029], [8.468, 4.598, 22.419], [7.679, 7.904, 16.781], [8.47, 6.072, 21.032], [2.979, 2.51, 15.428], [8.485, 8.727, 18.586], [3.22, 3.305, 22.788], [3.224, 8.557, 22.797], [8.491, 10.466, 17.327], [6.719, 7.185, 21.323], [3.239, 2.211, 18.994], [10.233, 11.464, 17.756], [2.887, 10.365, 15.366], [4.967, 6.073, 21.033], [6.716, 8.557, 22.792], [6.718, 3.306, 22.786], [3.189, 7.704, 19.172], [10.331, 5.208, 15.44], [4.965, 8.598, 20.837], [10.494, 10.883, 15.783], [4.967, 3.347, 20.832], [10.215, 3.304, 22.791], [1.468, 11.322, 21.032], [3.218, 1.936, 21.317], [1.466, 8.6, 20.842], [10.253, 8.756, 14.264], [8.542, 3.806, 18.753], [8.47, 9.85, 22.423], [3.327, 6.21, 17.654], [3.218, 10.998, 22.845], [1.465, 3.349, 20.835], [4.967, 4.598, 22.418], [10.22, 10.997, 22.848], [10.216, 8.555, 22.801], [1.199, 8.687, 18.718], [10.218, 7.188, 21.326], [1.561, 3.635, 18.779], [1.467, 4.6, 22.421], [6.721, 1.935, 21.317], [3.218, 7.188, 21.325], [6.558, 11.266, 17.456], [10.135, 9.969, 19.157], [3.278, 4.838, 19.149], [6.669, 2.178, 19.115], [6.638, 6.153, 17.145], [5.142, 8.692, 18.76], [4.999, 3.525, 18.698], [6.718, 5.746, 22.846], [6.768, 7.39, 19.168], [8.691, 2.626, 17.159], [10.392, 4.792, 18.768], [4.931, 7.397, 17.221], [10.218, 5.745, 22.848], [3.134, 11.619, 16.957], [3.217, 5.746, 22.848], [5.136, 4.859, 12.285], [10.134, 8.419, 16.95], [3.607, 4.728, 14.414], [4.94, 1.941, 13.945], [4.63, 10.372, 17.747], [6.701, 11.466, 13.926], [10.115, 9.314, 12.054], [1.771, 4.966, 17.08], [6.732, 5.09, 15.448], [5.22, 3.531, 15.181], [10.218, 2.768, 14.651], [0.969, 11.223, 13.455], [8.557, 3.96, 15.499], [1.18, 9.167, 15.523], [1.377, 3.756, 15.459], [2.972, 1.176, 13.782], [6.646, 10.429, 15.584], [4.719, 4.815, 17.029], [5.138, 2.286, 16.954], [8.648, 9.353, 15.481], [2.588, 4.708, 9.766]]}, "run_times": ["melt and quench of 2 cells with the learned potential PET-MAD, 64 runs (165 atoms): 1,986 to 4,777 s each on 4 vCPUs (AMD EPYC, Intel Xeon).", "r²SCAN relaxation, 128 runs (165 atoms): 116 to 967 s each on 16 vCPUs (AMD EPYC, Intel Xeon).", "HSE06 single point, 4 runs (165 atoms): 430 to 681 s each on 16 vCPUs (AMD EPYC)."]}